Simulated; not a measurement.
{"formula": "Ca3Cu2Zn2As4", "space_group": "P-3m1", "property": "lattice thermal conductivity", "of": {"temperature_K": 300}, "method": {"name": "the phonons' Boltzmann equation with three-phonon, four-phonon and isotope scattering, and wave-like tunnelling between branches, on forces from r²SCAN", "program": "The DFT code, phono3py 4.13 and FourPhonon 1.3, with our own scripts for the force constants", "known_error": "In our test of r²SCAN near 300 K on 44 crystals that are bonded in three dimensions, it lay typically 13% above single crystals' measured values and 50% above polycrystals', and one in ten was off by a factor of 2."}, "notes": ["The crystal is taken as perfectly ordered, and any mixing of its elements on one kind of site, as in a solid solution, would usually lower the conductivity, and greatly if their masses differ widely.", "The conductivity is a mean over directions, for the perfect lattice as it is at 0 K, whether or not that survives to this temperature.", "The force constants were fitted to the forces in 92 randomly displaced supercells, without the long-range forces of Born charges, for which the crystal's gap in r²SCAN is too narrow.", "The strongest bonds set the cubic forces' share, which says little of a loosely held atom.", "The carriers' medians are weighted by the heat that each mode carries, and that of the free path needn't be the product of the other two. These medians follow whichever modes still carry the heat, so more scattering can raise them.", "The carriers' speed along a direction is only its part that way, and the figures that name no direction are of the mean.", "Branches are counted from the lowest at each wavevector.", "The phonons' mesh has 675 wavevectors, and a listed mode's share of the heat is that of all its equivalent wavevectors together. The modes nearest Γ also stand for the longer waves that the mesh misses, so their shares, and those of the lowest frequencies, depend on the mesh.", "Tunnelling between branches is in the conductivity, and is left out of the shares of the heat and of the medians.", "An element's sites are numbered in the order in which the structure lists them.", "Wavevectors q are in the reciprocal axes of the conventional cell."], "caution": "The crystal's structure or ground state is in some doubt; see the notes after the results.", "values": {"conductivity_W_per_m_K": 4.0, "conductivity_by_axis_W_per_m_K": {"a": 4.9, "b": 4.9, "c": 2.1}, "isotopically_pure_conductivity_W_per_m_K": 4.0, "conductivity_in_100_nm_grains_W_per_m_K": 2.8, "conductivity_by_axis_within_one_100_nm_grain_W_per_m_K": {"a": 3.5, "b": 3.5, "c": 1.2}, "frequency_below_which_heat_is_carried_in_100_nm_grains_cm-1": {"50%": 71, "90%": 138}, "percent_of_heat_by_the_lowest_three_branches_in_100_nm_grains": 40, "lattice_thermal_diffusivity_mm2_per_s": 2.0, "isochoric_heat_capacity_MJ_per_m3_K": 1.94, "heat_carriers": {"median_free_path_nm": 26, "median_speed_km_per_s": 2.5, "median_lifetime_ps": 10, "percent_of_heat_capacity_that_carries_half_the_heat": 1.1}, "heat_carriers_along_the_best_direction": {"median_speed_km_per_s": 1.9, "median_lifetime_ps": 8.6, "percent_of_heat_capacity_that_carries_half_the_heat": 0.96}, "heat_carriers_along_the_worst_direction": {"median_speed_km_per_s": 2.1, "median_lifetime_ps": 18, "percent_of_heat_capacity_that_carries_half_the_heat": 0.15}, "frequency_below_which_heat_is_carried_cm-1": {"50%": 55, "90%": 119}, "percent_of_heat_by_frequency_cm-1": {"0 to 20": 8, "20 to 40": 27, "40 to 60": 17, "60 to 80": 17, "80 to 100": 12, "100 to 120": 8, "120 to 140": 4, "140 to 160": 1, "160 to 180": 2, "over 180": 3}, "percent_of_heat_by_branch": {"1": 15, "2": 19, "3": 18, "4": 9, "5": 10, "6": 4, "7 to 33": 25}, "modes_that_carry_the_most_heat": [{"branch": 3, "at": "q = (1/15, 0, 0)", "equivalent_wavevectors": 6, "frequency_cm-1": 34, "speed_km_per_s": 5.3, "lifetime_ps": 48, "percent_of_heat": 9.4}, {"branch": 2, "at": "q = (1/15, 0, 0)", "equivalent_wavevectors": 6, "frequency_cm-1": 20, "speed_km_per_s": 3.1, "lifetime_ps": 71, "percent_of_heat": 4.8}, {"branch": 5, "at": "q = (0, 1/15, 1/3)", "equivalent_wavevectors": 6, "frequency_cm-1": 44, "speed_km_per_s": 4.6, "lifetime_ps": 18, "percent_of_heat": 2.7}, {"branch": 5, "at": "q = (1/15, 1/15, 1/3)", "equivalent_wavevectors": 12, "frequency_cm-1": 63, "speed_km_per_s": 4.3, "lifetime_ps": 12, "percent_of_heat": 2.4}, {"branch": 2, "at": "q = (0, 1/15, 1/3)", "equivalent_wavevectors": 6, "frequency_cm-1": 28, "speed_km_per_s": 2.7, "lifetime_ps": 44, "percent_of_heat": 2.4}, {"branch": 1, "at": "q = (1/15, 0, 1/3)", "equivalent_wavevectors": 6, "frequency_cm-1": 28, "speed_km_per_s": 2.7, "lifetime_ps": 44, "percent_of_heat": 2.4}, {"branch": 3, "at": "q = (0, 0, 1/3)", "equivalent_wavevectors": 2, "frequency_cm-1": 31, "speed_km_per_s": 4.1, "lifetime_ps": 40, "percent_of_heat": 2.3}, {"branch": 4, "at": "q = (1/15, 0, 1/3)", "equivalent_wavevectors": 6, "frequency_cm-1": 43, "speed_km_per_s": 4.0, "lifetime_ps": 18, "percent_of_heat": 2.1}], "heat_capacity_weighted_anharmonic_linewidth_percent_of_frequency": 1.6, "cubic_forces_at_classical_thermal_displacements_percent_of_harmonic": 22, "four_phonon_percent_of_heat_carrying_phonons_scattering": 7, "tunnelling_percent_of_conductivity": 4}, "structure": {"cell": {"a": 4.155, "c": 14.911}, "sites": [["Ca", "1a", 0, 0, 0], ["Ca", "2c", 0, 0, 0.2661], ["Cu", "2d", "1/3", "2/3", 0.1347], ["Zn", "2d", "1/3", "2/3", 0.5616], ["As", "2d", "1/3", "2/3", 0.3876], ["As", "2d", "1/3", "2/3", 0.8669]], "relaxed_in": "r²SCAN", "starting_structure": "a calculated one from the Open Quantum Materials Database"}, "ground_state": {"method": "r²SCAN", "program": "dft", "energy_above_hull_meV_per_atom": 0, "magnetic_order": "none"}, "notes_on_the_results": {"notes": ["The conductivity would be 8% higher without four-phonon scattering, and 1% lower in the relaxation-time approximation.", "Our own correction for the longest sound waves, which phono3py's mesh samples poorly, gives 13% of the conductivity.", "The grains' walls are taken to scatter every phonon. The conductivity in grains includes 0.18 W/(m K) of tunnelling, which was calculated again with the walls' scattering added to the modes' widths. The values by axis within one grain include tunnelling.", "Tunnelling isn't calculated again for the mean values without four-phonon scattering and with one isotope of each element, but is held at 0.18 W/(m K).", "By the fitted force constants, the lowest optical mode at Γ is 47 cm⁻¹, moving the atoms mostly perpendicular to c, with 47% of its kinetic energy on As (34% on As1 and 13% on As2), 28% on Zn, 14% on Ca (14% on Ca2) and 12% on Cu; and the lowest mode of the waves that double the cell, at A, is 26 cm⁻¹, moving the atoms mostly perpendicular to c, with 44% of its kinetic energy on As (31% on As2 and 12% on As1), 27% on Cu and 20% on Ca (11% on Ca2). Under 40 cm⁻¹ the fit can be off by tens of cm⁻¹, and can hide a weak instability. A mode can be low because its atoms are heavy, so these shares needn't show which atom is held most loosely.", "A separate calculation of its harmonic spectrum, by frozen waves, found no imaginary mode at its own wavevectors.", "The remaining notes are on the crystal's structure and ground state.", "In r²SCAN, a gap as narrow as this crystal's is often half the real one, or less."]}, "run_times": {"this_property": ["Drawing of randomly displaced supercells: 1 s on 4 vCPUs (AMD EPYC).", "r²SCAN single point, 96 runs: from 21 s (33 atoms, 32 k-points) to 95 s (55 atoms, 54 k-points) on 16 vCPUs (AMD EPYC), summing to 62 min.", "phono3py and FourPhonon, phonon Boltzmann transport with three-phonon scattering and randomly sampled four-phonon processes, after a fit of force constants to given forces (11 atoms, 675 three-phonon q-points): 2.6 min on 16 vCPUs (AMD EPYC).", "Together these used 17 vCPU-hours."]}}